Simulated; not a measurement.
{"formula": "NaScGe2O6", "space_group": "C2/c", "property": "refractive index and optical absorption", "method": {"name": "r²SCAN by independent particles, moved to HSE06's gap, without excitons, local fields, phonons or spin–orbit coupling", "program": "dft", "known_error": "In our tests on 54 crystals with direct gaps over 1.2 eV, it missed the refractive index measured below the gap by 3% on average, while Abbe numbers were about a quarter too high, and absorption near the edge was often only half the measured."}, "notes": ["The remaining notes are on the crystal's structure and ground state.", "The gap in r²SCAN is typically 20 to 30% too narrow, by our tests."], "structure": {"cell": {"a": 10.213, "b": 9.132, "c": 5.583, "beta": 107.47}, "sites": [["Na", "4e", 0, 0.1977, 0.25], ["Sc", "4e", 0, 0.599, 0.25], ["Ge", "8f", 0.2107, 0.0917, 0.7586], ["O", "8f", 0.1104, 0.4185, 0.1379], ["O", "8f", 0.1397, 0.0088, 0.9773], ["O", "8f", 0.1408, 0.2635, 0.6882]], "relaxed_in": "r²SCAN", "starting_structure": "a measured one from the Crystallography Open Database"}, "values": {"refractive_index_at_long_wavelengths": 1.76, "electronic_permittivity": 3.09, "refractive_index_at_589_nm": 1.78, "refractive_index_at_589_nm_by_polarisation": {"at 5° from c": 1.76, "along b": 1.78, "nearly perpendicular to the bc plane": 1.8}, "birefringence_at_long_wavelengths": 0.041, "birefringence_at_589_nm": 0.044, "abbe_number": 47, "onset_of_direct_absorption_at_1_per_μm_eV": 5.95, "onset_above_band_gap_eV": 0.32, "onset_of_direct_absorption_at_10_per_μm_eV": 6.49, "direct_absorption_at_589_nm_per_μm": 0, "efficiency_of_an_ideal_solar_cell_0.5_μm_thick_by_direct_absorption_percent": 0.0}, "ground_state": {"method": "r²SCAN", "program": "dft", "energy_above_hull_meV_per_atom": 0, "magnetic_order": "none"}, "notes_on_the_results": {"notes": ["Every transition is moved up by 1.15 eV, which makes the least direct gap 5.69 eV, as in HSE06. The band gap in HSE06 is 5.63 eV, and without phonons nothing is absorbed between the two.", "The transition across r²SCAN's least direct gap, at Γ, is weak: its Kane energy 2|p|²/m is 0.80 eV, as a mean over polarisations. The first transition at that point whose mean Kane energy is 1 eV or more lies 0.30 eV higher.", "Some polarisation reaches 1 per μm at 5.73 eV, and at 6.04 eV all of them do, a spread of 0.31 eV. The first polarisation lies at 7° from c and the last along b, 90° apart.", "Up to 13 eV, the mean ε₂, smoothed, has peaks of 3.6 at 8.1 eV and 3.5 at 11.0 eV.", "The onsets share the error of HSE06's gap. In our tests on crystals other than halides to which it gave 4 to 6 eV, HSE06 missed 14 measured band gaps by 0.4 eV on average, nearly always too narrow, and 28 edges of absorption by as much, either way."]}, "run_times": {"this_property": ["HSE06 single point with band energies (20 atoms, 24 k-points, bands at 3 k-points): 25 s on 16 vCPUs (AMD EPYC).", "r²SCAN single point with independent-particle optics, 2 runs (20 atoms, 75 k-points): 24 s (1 k-point for the optics, 47 empty bands) and 8.8 min (66 empty bands) on 4 vCPUs (AMD EPYC).", "Together these used 43 vCPU-minutes."]}}